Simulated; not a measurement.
{"formula": "KSCN", "space_group": "Pbcm", "property": "relaxed structure and formation energy", "method": {"name": "r²SCAN", "program": "dft", "known_error": "On compounds other than oxides and halides in our tests, it missed measured formation enthalpies by 0.06 eV per atom and volumes by 1.6% on average. Its competing phases and elements may have used one too. Put on one zero, their energies agreed within 0.13 meV per atom in nine of ten, but about one magnetic run in fifty ended in another state."}, "notes": ["A learned potential took the relaxation's first steps, and DFT finished it. No distortion of lower symmetry was looked for, except any that an order of spins or orbitals brings, so the crystal may be unstable against one.", "The hull is built from a list of measured and predicted phases of these elements, in the same method. Most of those were relaxed by a learned potential and then loosely by DFT, which in a few left the potential's cell as it was.", "The relaxed crystal is itself among the listed phases, one from the Materials Project.", "The gap in r²SCAN is typically 20 to 30% too narrow, by our tests."], "caution": "Some of these results are doubtful; see the notes after them.", "structure": {"cell": {"a": 6.696, "b": 6.665, "c": 7.517}, "sites": [["K", "4c", 0.1967, 0.25, 0], ["C", "4d", 0.2313, 0.7102, 0.25], ["N", "4d", 0.1104, 0.5813, 0.25], ["S", "4d", 0.3975, 0.8887, 0.25]], "relaxed_in": "r²SCAN", "before_relaxation": {"source": "a calculated one from the Materials Project", "space_group": "Pbcm", "cell": {"a": 6.85, "b": 6.703, "c": 7.767}, "sites": [["K", "4c", 0.1988, 0.25, 0], ["C", "4d", 0.2317, 0.7128, 0.25], ["N", "4d", 0.1117, 0.5838, 0.25], ["S", "4d", 0.3952, 0.8897, 0.25]]}}, "values": {"formation_energy_eV_per_atom": -0.526, "energy_above_hull_meV_per_atom": 34, "cohesive_energy_eV_per_atom": 4.58, "band_gap_eV": 4.51, "gap_is_direct": false, "least_direct_gap_eV": 4.55, "density_g_per_cm3": 1.92, "volume_Å3_per_atom": 20.97, "magnetic_order": "none", "dimensions_of_bonding": 3, "is_polar": false, "nearest_neighbours_Å": {"C–N": 1.18, "C–S": 1.63, "K–N": 2.96}, "neighbours": {"K": "4 N (2 at 2.96 and 2 at 3.00 Å) and 4 S (2 at 3.34 and 2 at 3.43 Å) [KN₄S₄ square antiprism]", "C": "1 N at 1.18 Å and 1 S at 1.63 Å (N–C–S 180°)", "N": "1 C at 1.18 Å and 4 K (2 at 2.96 and 2 at 3.00 Å)", "S": "1 C at 1.63 Å and 4 K (2 at 3.34 and 2 at 3.43 Å)"}, "shortest_distances_of_other_pairs_Å": {"K–C": 3.44, "K–K": 3.76}, "lowest_mixture_of_other_formulas": [{"formula": "K2S2", "space_group": "P-62m", "share_of_atoms": 0.5, "formation_energy_eV_per_atom": -1.112, "structure_is_from": "the Materials Project"}, {"formula": "N2", "space_group": "Pa-3", "share_of_atoms": 0.25, "formation_energy_eV_per_atom": -0.016, "structure_is_from": "the Materials Project"}, {"formula": "C", "share_of_atoms": 0.25}], "energy_above_that_mixture_meV_per_atom": 34}, "measured": ["The measured heat capacity is 22.12 J/(K·mol of atoms), at 298 K (quoted by the CRC Handbook of Chemistry and Physics, 2000).", "The measured standard entropy is 31.07 J/(K·mol of atoms), at 298 K (quoted by the CRC Handbook of Chemistry and Physics, 2000).", "Measured: density 1.886 g/cm³ (orthorhombic).", "Measured: density 1.886 g/cm³ (printed as relative density).", "Measured: formation enthalpy -48.62 kcal/mol (298 K, thiocyanate).", "Measured: formation enthalpy -200.16 kJ/mol (298 K).", "Measured: formation enthalpy -203.4 kJ/mol (298 K).", "Measured: volume 20.93 Å³/atom (diffraction)."], "notes_on_the_results": {"notes": ["The formation energy is relative to bcc K, graphite, N₂ molecules and orthorhombic S₈.", "Another structure of this formula, one from the Materials Project in space group Pbcm too but with its atoms arranged differently, lies 41 meV per atom above the crystal.", "Not all of this formula's structures in our list were calculated, and another may lie nearer to the crystal in energy than the one that is 41 meV per atom higher.", "No moments survive from a start with parallel spins.", "The band gap is indirect, from Γ to a point near k = (0.5, 0.47, 0). The least direct gap lies at Γ. Here k is in the reciprocal axes of the conventional cell."]}, "run_times": {"relaxation_and_ground_state": ["r²SCAN single point, 2 runs (16 atoms): 22 s (120 k-points) and 24 s (36 k-points, spin-polarised) on 4 vCPUs (AMD EPYC).", "r²SCAN relaxation (16 atoms, 36 k-points, 4 steps): 18 s on 4 vCPUs (AMD EPYC).", "r²SCAN single point with band energies (16 atoms, 36 k-points, bands at 67 k-points): 8 s on 16 vCPUs (AMD EPYC).", "r²SCAN single point with band energies, 2 runs (16 atoms, 36 k-points): 14 s (bands at 32 k-points) and 18 s (bands at 27 k-points) on 4 vCPUs (AMD EPYC).", "Together these used 8.5 vCPU-minutes."]}}